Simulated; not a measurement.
{"formula": "Au8InSi2", "space_group": "C2/m", "property": "Mössbauer parameters", "of": {"nucleus": "197Au"}, "method": {"name": "r²SCAN", "program": "dft", "known_error": "Those of linear gold(I) were 11 to 38% too small, and those of square-planar gold(III) up to 1.9 mm/s off, most of all where the measured one is near zero."}, "notes": ["Spin–orbit coupling is left out, which can move the gradients at and beside Au and In. In our tests it moved some heavy elements' by next to nothing, and Bi's in Bi₂Se₃ by over half."], "values": {"sites": {"Au1": {"isomer_shift_mm_per_s": null, "quadrupole_splitting_mm_per_s": 1.94, "Vzz_1e21_V_per_m2": 17.1, "asymmetry": 0.64, "Vzz_axis": "at 74° to its shortest bond (to Si)"}, "Au2": {"isomer_shift_mm_per_s": null, "quadrupole_splitting_mm_per_s": 1.94, "Vzz_1e21_V_per_m2": 18.2, "asymmetry": 0.15, "Vzz_axis": "at 51° to its shortest bond (to Si)"}, "Au3": {"isomer_shift_mm_per_s": null, "quadrupole_splitting_mm_per_s": 1.67, "Vzz_1e21_V_per_m2": 15.5, "asymmetry": 0.34, "Vzz_axis": "at 65° to its shortest bond (to Si)"}}}, "structure": {"cell": {"a": 7.832, "b": 10.749, "c": 4.84, "beta": 94.77}, "sites": [["Au", "4g", 0, 0.2635, 0], ["Au", "4i", 0.3718, 0, 0.1946], ["Au", "8j", 0.1967, 0.1316, 0.6209], ["In", "2a", 0, 0, 0], ["Si", "4h", 0, 0.3202, 0.5]], "relaxed_in": "r²SCAN", "starting_structure": "a calculated one from the Alexandria database"}, "ground_state": {"method": "r²SCAN", "program": "dft", "energy_above_hull_meV_per_atom": 52, "magnetic_order": "none"}, "notes_on_the_results": {"notes": ["The parameters are for atoms at rest. Velocities are for the γ ray of 77.3 keV. The splitting has the sign of eQVzz, for the ground level's tabulated quadrupole moment Q of +547 mb (Stone, IAEA, INDC(NDS)-0833, 2021). A site's number counts its element's sites in the structure's order.", "At Au1 the isomer shift comes out as +1.91 mm/s.", "At Au2 the isomer shift comes out as +1.61 mm/s.", "At Au3 the isomer shift comes out as +1.37 mm/s.", "By Löwdin's projections in the DFT code, Au1's d orbitals hold 9.66 electrons, and dxy + dx²−y² − (dxz + dyz)/2 − dz² is −0.13, with z along the axis of Vzz; Au2's d orbitals hold 9.68 electrons, and dxy + dx²−y² − (dxz + dyz)/2 − dz² is 0.00, with z along the axis of Vzz; Au3's d orbitals hold 9.67 electrons, and dxy + dx²−y² − (dxz + dyz)/2 − dz² is −0.06, with z along the axis of Vzz. These counts move charge from anions to cations, so they compare only between sites with like neighbours, and to about 0.03 electron. A positive imbalance makes Vzz more positive, but uneven p orbitals, which aren't counted, often outweigh it.", "The isomer shift is against a source in Pt, from the density at the nucleus by a straight line that is fitted to the measured shifts of 12 sites. It misses those by nearly a fifth of their range, so the shift isn't given as a value."]}, "run_times": {"this_property": ["r²SCAN single point with electric field gradients (11 atoms, 924 k-points): 54 s on 16 vCPUs (Intel Xeon).", "r²SCAN single point with electric field gradients on a coarser k-mesh as a check (11 atoms, 480 k-points): 55 s on 4 vCPUs (Intel Xeon).", "r²SCAN single point (11 atoms, 480 k-points): 17 s on 16 vCPUs (AMD EPYC).", "Together these used 23 vCPU-minutes."]}}